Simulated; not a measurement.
{"formula": "Ba3Au2Zn2", "space_group": "Immm", "property": "optical response and colour of a metal", "method": {"name": "r²SCAN", "program": "dft", "known_error": "In our tests on 21 metals, its reflectance near 633 nm missed the measured one by 4 percentage points in the median, but by 19 to 28 in copper, TiN and AuAl₂, and in an earlier test by 38 in VN."}, "notes": ["The spectrum is that of independent particles, without local fields or spin–orbit coupling. The free electrons' damping isn't calculated, but taken as 0.1 eV. The transitions between bands are smeared by 0.1 eV, and their lifetimes, which would smooth peaks and dips, are left out.", "A reflectance is a flat surface's at normal incidence, and the colour is that of its mirror reflection in daylight. They and ε are means over polarisations. The film is free-standing and has that mean ε, and the sunlight is AM1.5G. The sphere is far smaller than the wavelength, and a value for a range is a mean over photon energy.", "r²SCAN puts the filled d bands of Au too high, so any transitions from them begin too low, in a true metal by some tenths of an eV.", "The lowest plasmon is taken as the first energy at which ε₁ rises through zero with an ε₂ under 2, or under 5 if that zero is sharp. The strongest peak of energy loss can lie far higher."], "structure": {"cell": {"a": 4.653, "b": 4.594, "c": 20.683}, "sites": [["Ba", "2a", 0, 0, 0], ["Ba", "4j", 0.5, 0, 0.3172], ["Au", "4j", 0.5, 0, 0.1336], ["Zn", "4i", 0, 0, 0.4364]], "relaxed_in": "r²SCAN", "starting_structure": "a calculated one from the Alexandria database"}, "values": {"unscreened_plasma_energy_of_free_electrons_eV": 3.23, "least_unscreened_plasma_energy_over_polarisations_eV": 2.72, "polarisation_of_plasmon_and_onset": "along b", "lowest_plasmon_eV": 7.29, "interband_onset_eV": null, "reflectance_percent": {"450 nm": 58, "550 nm": 62, "633 nm": 64, "650 nm": 65}, "permittivity_at_633_nm": {"ε1": -9.5, "ε2": 12}, "interband_ε2": {"0.5 eV": 67, "0.75 eV": 35, "1 eV": 29, "1.25 eV": 28, "1.5 eV": 23, "2 eV": 11, "3 eV": 3.6, "5 eV": 5.7}, "plasmonic_quality_−ε1/ε2_at_633_nm": 0.78, "colour_CIELAB": {"L*": 83, "a*": 1, "b*": 4, "C*": 4}, "sunlight_absorbed_by_an_opaque_piece_percent": 37, "daylight_through_a_10_nm_film_percent": 39, "width_of_hyperbolic_range_eV": 0.0, "absorption_of_a_small_sphere_in_water_um2_per_um3": {"400 to 700 nm": 39, "700 to 1350 nm": 6.1}, "mean_interband_ε2_from_800_to_2500_nm": 33}, "ground_state": {"method": "r²SCAN", "program": "dft", "energy_above_hull_meV_per_atom": 16, "magnetic_order": "none"}, "notes_on_the_results": {"notes": ["The free electrons' plasma energy is 3.23 eV (3.1 along a, 3.8 along b and 2.7 along c). The plasmon is given for light polarised along b, where the crystal conducts best. That polarisation's ε₁ first rises through zero at 4.34 eV, but with an ε₂ of 3.0 that is too damped to count as a plasmon. With such a loss a zero counts only if its width is under a fifth of its energy, and this one's width is 1.39 eV. The lowest zero that is sharp, or has little loss, is the plasmon at 7.29 eV. By axis, the lowest plasmons are: 7.79 eV (a zero at 3.23 eV is too damped) along a, 7.29 eV (a zero at 4.34 eV is too damped) along b and 7.22 eV (a zero at 3.61 eV is too damped) along c.", "Up to 8 eV, the mean ε₂ of the transitions between bands has a local peak of 5.8 at 5.0 eV. For light polarised along b, the ε₂ of the transitions between bands is already over 1 at 0.3 eV, the lowest energy that is looked at, so no onset is given. A clear window, in which it stays under 1 just above the plasmon, is looked for only where the plasmon lies under 5 eV.", "At 633 nm, by axis, ε is −4.8 + 7.7i along a, −13 + 13i along b and −10 + 16i along c. Depending on the polarisation, it reflects 55% along a, 72% along b and 66% along c, a contrast of 17 points.", "Between 0.5 and 5 eV, a small sphere of it in water absorbs with its most prominent peak at 3.07 eV, where its cross-section for each volume is 91 μm² per μm³ and ε is −3.3 + 2.1i for the polarisation that absorbs most. The sphere's plasmon needs ε₁ near −3.5 and a small ε₂.", "From 3.24 eV to 4.34 eV, ε₁ is negative for one polarisation and positive for another, and that is the widest of several such stretches. But to count as hyperbolic it has to be larger in size than ε₂ in both, and no such range is 0.05 eV wide. Within that stretch it comes nearest at 3.77 eV, where ε is 1.8 + 2.7i along a, −1.7 + 2.6i along b and 0.62 + 2.3i along c."]}, "run_times": {"this_property": ["r²SCAN single point with independent-particle optics (7 atoms, 320 k-points, 160-point k-mesh for the optics, 123 bands, k·p interpolation between the k-points): 84 s on 4 vCPUs (AMD EPYC)."]}}